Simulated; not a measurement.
{"material": "P4₂/nmc HfO₂(101) on Fm-3m Pd(111)", "what": "A dielectric film's permittivity, and the inverse capacitance of its ideal interface, calculated in r²SCAN+rVV10", "check_against_measurements": "The interface capacitance from this method failed its check against measurements, so it is only an ideal, abrupt interface's and shouldn't be taken for a real device's. On six measured capacitors it did worse than guessing, being about 60 m²/F too low for two of amorphous Al₂O₃, for which sapphire stood in, and from 7 too low to 9 too high for the others. The permittivities were far better than guessing, but also missed the bars that were set beforehand: the static one through a few crystals with soft modes, and the electronic one narrowly.", "cell": {"method": "Both lattices are from r²SCAN+rVV10 in VASP, and the electrode is strained to fit the film. This is the pair's smallest fit, whose faces needn't be those that would grow. The learned potential PET-MAD, with D3's dispersion, relaxed 32 placings and chose the endings and how the two lie. r²SCAN+rVV10 in our DFT code then relaxed the stack to 0.01 eV/Å, within any symmetry that it nearly had, and with the electrode's last 3 Å held where that potential left it. The DFT runs have no spin. It wasn't searched for unstable modes, and nothing tests whether the two would react.", "film": {"bulk_lattice_lengths_A": [3.564, 3.564, 5.152], "atoms": 96, "thickness_between_outer_atoms_A": 22.3, "plane_at_the_interface_before_relaxing": "4 O"}, "electrode": {"bulk_lattice_lengths_A": [3.897, 3.897, 3.897], "atoms": 35, "thickness_between_outer_atoms_A": 9.2, "plane_at_the_interface_before_relaxing": "7 Pd", "strain_in_the_plane": "−0.8% and −2.2%"}, "shortest_distance_across": "2.10 Å, from the electrode's Pd to the film's O"}, "definitions": "The permittivity is along the film's normal. For a film of thickness t, 1/C per area is t/(ε ε₀) plus this one interface's inverse capacitance, and a capacitor's other interface adds its own. t counts from where the film would begin if all its atoms had the density of its middle, and each Å by which that plane is moved into the film adds 11.29/ε m²/F. A negative value only means that the film acts thinner than t. The added oxide thickness is the same quantity in Å of SiO₂. The electrode's imperfect screening is included. A small part of that, the Fermi level's rise within its bands, was worked out from its levels outside the program. Here t counts from 1.38 Å above the electrode's highest atom. Our DFT code's own output counts t from the input's dielectric_boundary, midway between the two sides, and lacks that small part, so it prints another value.", "with_relaxed_ions": {"method": "r²SCAN+rVV10, on 4×4 k-points with 0.15 eV of Gaussian smearing. A charged sheet over the film draws in 3×10¹² electrons per cm², and the values come from a straight line through the potential's change in the film. The ions relax in its field, at 0 K, with the film free along its normal and in shear but clamped in its plane. Constant forces cancel those that the first relaxation left.", "program": "Our DFT code (PAW, 500 eV)", "known_error": "The permittivity was a median of 4% from measurements at room temperature, on 39 crystals, but four of the five measured above 30 came out 18 to 110% too high. The inverse capacitance failed its check, and in trials on about 40 stacks a thicker film, a tighter relaxation or an electrode's finer k-mesh moved it by up to 0.8 m²/F, but for one that then fell into another structure.", "warnings": ["Some of these results are doubtful; see the notes after them."], "why_null": "The film is too thin or uneven for one permittivity, which varies by 9% in its middle.", "errors_from_the_lines_bend_and_any_leak_alone": {"permittivity": 7.0, "inverse_capacitance_m2_per_F": 0.2}, "static_permittivity": null, "inverse_interface_capacitance_m2_per_F": 1.2, "added_oxide_thickness_A": 0.4, "notes_on_the_results": {"warnings": ["The gate stack's results may be inaccurate because the permittivity varies by 9.4% near the middle of the film. Use a thicker film of one material.", "So high a permittivity rests on a soft mode, and is very sensitive to the lattice and the temperature."]}}, "with_frozen_ions": {"method": "r²SCAN+rVV10, on 4×4 k-points with 0.15 eV of Gaussian smearing. A charged sheet over the film draws in 3×10¹² electrons per cm², and the values come from a straight line through the potential's change in the film. The ions are frozen.", "program": "Our DFT code (PAW, 500 eV)", "known_error": "The permittivity was 5% too high on average, against 36 measured crystals. This inverse capacitance wasn't compared with measurements. A k-mesh twice as fine moved it by up to 0.3 m²/F on ten electrodes. VASP repeated it within 0.5 on five of the six stacks that had a value in both codes.", "errors_from_the_lines_bend_and_any_leak_alone": {"permittivity": 0.001, "inverse_capacitance_m2_per_F": 0.008}, "electronic_permittivity": 4.77, "inverse_interface_capacitance_m2_per_F": 0.1, "added_oxide_thickness_A": 0.0}, "bulk_crystal": {"method": "The dielectric response of the film's bulk crystal in r²SCAN+rVV10, along the film's normal, at 0 K and in a fixed cell", "program": "our DFT code", "known_error": "Against measurements, the electronic value was 5% too high on average (41 crystals). The static one was a median of 5% off (43), but up to 60% too high where a mode is soft, and over three times too high in rutile.", "warnings": ["Some of these results are doubtful; see the notes after them."], "pressure_at_this_lattice_GPa": 1.3, "static_permittivity": 66.3, "electronic_permittivity": 4.78, "notes_on_the_results": {"warnings": ["The static dielectric tensor may be off by 0.2% because a polar mode is soft. Rerun with .accuracy('high') and without any SCF tolerance, then compare the two tensors."]}}, "structure": {"about": "As relaxed above. The first 96 atoms are the film's.", "cell_in_the_plane_A": [[-7.128, 0.0], [-3.564, -6.265]], "symbols": "O O Hf Hf O O O O Hf Hf O O O O Hf Hf O O O O Hf Hf O O O O Hf Hf O O O O Hf Hf O O O O Hf Hf O O O O Hf Hf O O O O Hf Hf O O O O Hf Hf O O O O Hf Hf O O O O Hf Hf O O O O Hf Hf O O O O Hf Hf O O O O Hf Hf O O O O Hf Hf O O Pd Pd Pd Pd Pd Pd Pd Pd Pd Pd Pd Pd Pd Pd Pd Pd Pd Pd Pd Pd Pd Pd Pd Pd Pd Pd Pd Pd Pd Pd Pd Pd Pd Pd Pd", "positions_A": "-5.35 -2.61 39.45; -7.13 -6.04 39.26; -7.12 -3.77 38.53; -5.34 -0.72 38.63; -5.34 -4.66 37.95; -7.13 -1.90 37.71; -5.35 -0.52 36.56; -7.12 -4.02 36.31; -7.12 -1.74 35.67; -5.34 -4.90 35.72; -5.34 -2.61 35.09; -7.13 -6.13 34.82; -5.34 -4.72 33.64; -7.12 -1.99 33.34; -7.12 -5.98 32.75; -5.34 -2.86 32.76; -5.34 -0.56 32.16; -7.13 -4.12 31.87; -5.34 -2.69 30.70; -7.12 -6.24 30.40; -7.13 -3.96 29.81; -5.34 -0.82 29.81; -5.34 -4.80 29.22; -7.13 -2.10 28.93; -5.34 -0.66 27.75; -7.13 -4.22 27.46; -7.12 -1.94 26.87; -5.34 -5.06 26.86; -5.34 -2.80 26.30; -7.13 -0.08 25.98; -5.34 -4.91 24.80; -7.11 -2.20 24.51; -7.13 -6.18 23.93; -5.34 -3.05 23.90; -5.34 -0.74 23.28; -7.14 -4.32 23.04; -5.34 -2.90 21.87; -7.18 -0.18 21.58; -7.13 -4.18 20.98; -5.34 -0.98 20.95; -5.33 -4.96 20.26; -7.05 -2.29 20.10; -5.38 -0.77 18.83; -7.25 -4.48 18.67; -7.11 -2.08 18.08; -5.34 -5.25 18.13; -5.34 -3.08 17.62; -0.19 -0.19 17.17; -1.79 -2.61 39.45; -3.56 -6.04 39.26; -3.55 -3.77 38.53; -1.78 -0.72 38.63; -8.91 -4.66 37.95; -3.57 -1.90 37.71; -1.78 -0.52 36.56; -3.56 -4.02 36.31; -3.56 -1.74 35.67; -8.91 -4.90 35.72; -1.78 -2.61 35.09; -3.56 -6.13 34.82; -8.91 -4.72 33.64; -3.56 -1.99 33.34; -3.56 -5.98 32.75; -1.78 -2.86 32.76; -1.78 -0.56 32.16; -3.56 -4.12 31.87; -1.78 -2.68 30.70; -3.56 -6.24 30.40; -3.56 -3.96 29.81; -1.78 -0.83 29.81; -8.91 -4.81 29.23; -3.56 -2.10 28.93; -1.78 -0.66 27.75; -3.55 -4.22 27.46; -3.56 -1.94 26.87; -8.91 -5.07 26.87; -1.78 -2.78 26.26; -3.56 -0.08 25.98; -8.91 -4.91 24.82; -3.58 -2.20 24.51; -3.56 -6.19 23.93; -1.78 -3.05 23.93; -1.78 -0.79 23.38; -3.54 -4.32 23.04; -1.79 -2.88 21.84; -3.50 -0.17 21.57; -3.54 -4.16 20.99; -1.78 -1.05 21.01; -8.91 -5.09 20.63; -3.65 -2.28 20.10; -1.78 -0.92 18.98; -3.41 -4.42 18.65; -3.53 -2.15 18.08; -8.89 -5.27 17.74; -1.73 -2.96 17.34; -3.43 -0.28 17.17; -5.89 -5.87 6.00; -6.40 -4.39 8.29; -1.80 -1.11 10.59; -5.83 -5.90 12.87; -3.31 -0.81 15.15; -5.38 -3.19 6.00; -5.89 -1.70 8.29; -4.86 -4.70 10.55; -5.34 -3.22 12.81; -6.34 -4.41 15.15; -3.35 -4.98 6.00; -3.85 -3.49 8.29; -6.38 -0.22 10.56; -3.31 -5.01 12.82; -4.28 -6.22 15.15; -2.84 -2.29 6.00; -3.34 -0.81 8.29; -2.31 -3.80 10.57; -2.81 -2.31 12.88; -3.81 -3.54 15.13; -7.93 -4.08 6.00; -8.43 -2.60 8.29; -7.40 -5.59 10.57; -7.89 -4.10 12.83; -8.89 -5.31 15.11; -7.42 -1.40 6.00; -4.36 -6.18 8.29; -6.89 -2.90 10.55; -7.38 -1.45 12.86; -8.40 -2.67 15.18; -4.87 -0.50 6.00; -8.94 -5.28 8.29; -4.34 -2.01 10.55; -4.83 -0.53 12.81; -5.82 -1.76 15.11"}, "run_times": ["structure search with the learned potential PET-MAD and D3 (131 atoms): 224 s on 16 vCPUs (AMD EPYC).", "r²SCAN+rVV10 relaxation of the stack in our DFT code (131 atoms): 694 s on 16 vCPUs (AMD EPYC).", "r²SCAN+rVV10 gating of the stack with frozen ions in our DFT code (131 atoms): 615 s on 32 vCPUs (AMD EPYC).", "r²SCAN+rVV10 gating of the stack with relaxed ions in our DFT code (131 atoms): 2,652 s on 60 vCPUs (AMD EPYC).", "r²SCAN+rVV10 dielectric response of the bulk crystal in our DFT code (6 atoms): 34 s on 16 vCPUs (AMD EPYC)."]}